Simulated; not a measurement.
{"formula": "Sr3O(CO4)", "space_group": "I4/mcm", "property": "large polarons", "method": {"name": "r²SCAN, by Fröhlich's model and Feynman's solution of it, from the band masses, the Born charges and the vibrations at Γ", "program": "dft", "known_error": "In our tests on six simple semiconductors and halides, the electrons' coupling lay within 20% of the value that follows from measurements in five (listed by Devreese, arXiv:cond-mat/0004497) and was half of it in CuCl (whose measured phonon we took from memory), and holes, edges of d or f bands and compounds of Pb, Bi or Po weren't tested."}, "notes": ["Masses are in electron masses, at the polar phonons' energy from each band edge, and α is the Fröhlich coupling. The model leaves out short-range forces, which can trap a carrier whatever its α.", "Here k is in the reciprocal vectors of the cell that is given.", "The remaining notes are on the crystal's structure and ground state.", "The gap in r²SCAN is typically 20 to 30% too narrow, by our tests."], "caution": "Some of these results are doubtful; see the notes after them.", "values": {"electron_frohlich_coupling": null, "electron_polaron_binding_meV": null, "electron_polaron_mass_m_e": null, "hole_frohlich_coupling": null, "hole_polaron_binding_meV": null, "hole_polaron_mass_m_e": null, "mean_longitudinal_polar_phonon_meV": null}, "structure": {"cell": {"a": 6.816, "c": 10.023}, "sites": [["Sr", "4a", 0, 0, 0.25], ["Sr", "8h", 0.1814, 0.6814, 0], ["C", "4b", 0, 0.5, 0.25], ["O", "4c", 0, 0, 0], ["O", "16l", 0.1182, 0.6182, 0.3328]], "relaxed_in": "r²SCAN", "starting_structure": "a guess, made by putting other elements into a known structure and scaling its cell"}, "ground_state": {"method": "r²SCAN", "program": "dft", "energy_above_hull_meV_per_atom": 71, "magnetic_order": "none"}, "notes_on_the_results": {"notes": ["A vibration at Γ is imaginary, at 22i cm⁻¹, so the crystal would distort. That vibration's kinetic energy is 87% Sr and 12% O.", "ε∞ is 3.34. What follows is for the undistorted crystal, and leaves out any vibration that stays imaginary with the long wave's own field. By the others, 1/ε∞ − 1/ε₀, as a mean over directions, is 0.236. The longitudinal polar modes that screen most lie between 33 and 130 meV. One mean stands for them only roughly. Of all this, only ε∞ counts as a value.", "Electrons, at the zone-boundary point k = (0, 0, 1): the conductivity mass is 2.6, and α uses ⟨√m⟩² = 4.8. Summed over the polar modes, α is 8.57, and with a mean phonon of 54 meV the length √(ħ/2mω) is 3.8 Å. The polaron is bound by 578 meV, and its mass is 710. With the band's anisotropy, the coupling is taken to add to the polaron's mass as α = 11.88 would in a round band. By direction and band, the masses run from about 1.1 to 36 or more, so one mass stands for them only roughly. The polaron's binding and mass are unsure, since so strongly coupled a carrier may well trap itself and hop, which a large polaron's model doesn't describe. None of these numbers for the electrons counts as a value, since the crystal would distort, and since in r²SCAN another valley at the zone-boundary point k = (0.5, 0.5, 0), or a flat stretch of the band, lies within 0.05 eV of their edge, and the model leaves that out.", "Holes, at the zone-boundary point k = (0, 0, 1): the conductivity mass is 1.1, and α uses ⟨√m⟩² = 1.4. Summed over the polar modes, α is 4.54, and with a mean phonon of 54 meV the length √(ħ/2mω) is 7.2 Å. The polaron is bound by 264 meV, and its mass is 5.8. With the band's anisotropy, the coupling is taken to add to the polaron's mass as α = 5.47 would in a round band. By direction and band, the masses run from about 0.54 to 2.5 or more, so one mass stands for them only roughly. Another valley at the zone-boundary point k = (0.5, 0.5, 0), 0.09 eV further from the gap, is left out. None of these numbers for the holes counts as a value, since the crystal would distort."]}, "run_times": {"this_property": ["r²SCAN DFPT Γ-point phonons, permittivity and Born charges with their ground state (18 atoms, 75 k-points, further k-points of its own for the field's response): 41 s on 16 vCPUs (Intel Xeon).", "r²SCAN single point with band energies (18 atoms, 75 k-points, bands at 49 k-points): 8 s on 16 vCPUs (Intel Xeon).", "r²SCAN single point with band energies, 2 runs (18 atoms, 75 k-points, bands at 7 k-points): 13 to 16 s each on 4 vCPUs (Intel Xeon).", "Together these used 15 vCPU-minutes."]}}